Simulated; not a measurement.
{"formula": "Sc2TeO6", "space_group": "P4_2/mnm", "property": "point defect", "of": {"defect": "Cl on O's site", "site": ["O", "4f", 0.2889, 0.2889, 0]}, "method": {"name": "HSE06 supercell at one k-point, with the atoms held where r²SCAN left them after a search in PBEsol, and corrected for its size", "program": "VASP 6.6.1, with our DFT code for the band gap and the permittivities, and pydefect 0.10.1 for the correction"}, "notes": ["A charge more negative than −1 would be unusual for this defect, and isn't counted. Its last electrons may be trapped on the host's atoms beside it.", "Only the nearest neighbours are listed, so longer bonds may be left out.", "The remaining notes are on the crystal's structure and ground state.", "The gap in r²SCAN is typically 20 to 30% too narrow, by our tests."], "caution": "Some of these results are doubtful; see the notes after them.", "structure": {"cell": {"a": 4.739, "c": 9.46}, "sites": [["Sc", "4e", 0, 0, 0.3351], ["Te", "2a", 0, 0, 0], ["O", "4f", 0.2889, 0.2889, 0], ["O", "8j", 0.3117, 0.3117, 0.3463]], "relaxed_in": "r²SCAN", "starting_structure": "a calculated one from the Alexandria database"}, "values": {"host_band_gap_eV": 4.35, "stable_charges": null, "transition_levels": [{"charges": "+1/-1", "above_valence_band_eV": null, "below_conduction_band_eV": null}]}, "ground_state": {"method": "r²SCAN", "program": "our DFT code", "energy_above_hull_meV_per_atom": 11, "magnetic_order": "none"}, "notes_on_the_results": {"notes": ["Charges from +1 to −3 were calculated, in a supercell of 72 atoms whose images lie 9.5 Å apart. There, at one mean-value k-point, away from Γ, VASP relaxed 20 defect structures with PBEsol, and then, with r²SCAN, the best at each charge that the defect held. A relaxation stops, often at its first step in the second functional, once it is predicted to gain under 4 meV more in the first or 8 meV in the second, and that gain is counted. One that runs out of steps may have up to 50 meV left. The size correction (after Kumagai and Oba) uses a static permittivity of 14.7 to 15.6 by axis. Of two sites it is on the one that is lowest at a charge of +1, by 0.11 eV in PBEsol. Its other charges were started only there, and on another site its levels may differ.", "VASP then ran HSE06 on five of the defect's structures and on the perfect cell, with the atoms held. Those are the states that were stable in r²SCAN or might become so, and the hybrid hasn't tested any other charge. The valence-band top is the perfect cell's highest level, moved by r²SCAN's step from its k-point to the true top, and the gap of 4.3 eV is HSE06's by our DFT code. These values leave out spin–orbit coupling, which hardly changes the ground state's gap.", "The study in r²SCAN has these doubts. At a charge of −1, but for the move of the conduction-band bottom to HSE06's, electrons are bound hardly more deeply than in the perfect crystal, if at all, and may lie on the host. So that charge isn't counted. At a charge of −3, but for the move of the conduction-band bottom to HSE06's, electrons are bound hardly more deeply than in the perfect crystal, if at all, and may lie on the host. So that charge isn't counted. Whether a charge more negative than +1 is stable isn't known, since that turns on an energy that this method can't give. The hybrid ran only on its structures, so a level beside a charge of −1 and −3 isn't settled here either.", "As the Fermi level rises through the gap, the defect's charge seems to go from +1 to −1, then −3. (+1/−1) isn't settled, and came out 3.13 eV above the valence-band top and 1.22 eV below the conduction-band bottom. It takes more than one electron at once (negative U), and there the charge 0 lies 0.13 eV higher. (−1/−3) isn't settled, and came out 3.47 eV above the valence-band top and 0.87 eV below the conduction-band bottom. It takes more than one electron at once (negative U), and there the charge −2 lies 0.31 eV higher.", "Counting from the valence-band top, the study from r²SCAN's energies, in the same gap, has (+1/−1) at 3.14 eV; (−1/−3) at 3.47 eV. Not all of that study's levels are settled.", "At a charge of +1, it has 1 Te at 2.32 Å and 2 Sc at 2.43 Å, where O had 1 Te at 1.94 Å and 2 Sc at 2.11 Å. At a charge of −1, it has 2 Sc at 2.34 Å, 1 Te at 2.50 Å and 3 O at 2.78 Å, where O had 1 Te at 1.94 Å, 2 Sc at 2.11 Å and 3 O at 2.83 to 2.91 Å, and lies 0.3 Å off the site. At a charge of −3, it has 2 Sc at 2.40 Å, 1 Te at 2.51 Å and 5 O at 2.79 to 2.91 Å, where O had 1 Te at 1.94 Å, 2 Sc at 2.11 Å and 5 O at 2.73 to 2.91 Å, and lies 0.6 Å off the site.", "HSE06 often makes so wide a gap too narrow, by a few tenths of an eV or, in the widest, by over 2 eV, so levels may lie further from one edge or both than is given, and one just inside the true gap may be missed.", "The remaining notes are on the crystal's structure and ground state.", "The crystal lies 11 meV per atom above another structure of this formula, one from the Materials Project in space group P321."], "on_the_method": {"known_error": "Twenty donors' levels were 0.13 eV from measured ones on average, but the eight deeper than 0.1 eV were 0.3 off and the worst 1.2."}}, "run_times": {"this_property": ["Our DFT code, r²SCAN single point (18 atoms, 75 k-points): 12 s on 4 vCPUs (Intel Xeon).", "Our DFT code, HSE06 single point with band energies (18 atoms, 32 k-points, bands at 1 k-point): 21 s on 16 vCPUs (AMD EPYC).", "Our DFT code, r²SCAN single point with band energies (18 atoms, 108 k-points, bands at 4 k-points): 21 s on 4 vCPUs (Intel Xeon).", "Our DFT code, r²SCAN DFPT Γ-point phonons, permittivity and Born charges with their ground state (18 atoms, 75 k-points, further k-points of its own for the field's response): 21 s on 16 vCPUs (AMD EPYC).", "pydefect, finite-size charge corrections, 25 runs: 2 to 3 s each on 4 vCPUs (AMD EPYC), summing to 59 s.", "Its runs, timed or not, include those on the perfect crystal, and the semilocal search for the defect's structures."]}}